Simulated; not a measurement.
{"formula": "HfTiB3", "space_group": "Cmcm", "property": "electric field gradients and quadrupole couplings", "method": {"name": "r²SCAN", "program": "dft", "known_error": "In our tests on 74 crystals, 83 quadrupole couplings of various elements lay typically 10% from the measured ones, and within 25% four times in five, though small ones can be far off."}, "notes": ["The gradients are for atoms at rest. Vzz is the tensor's principal value of largest size. A coupling is the size of eQVzz/h, for the isotope's tabulated quadrupole moment Q (Stone, IAEA, INDC(NDS)-0833, 2021). A site's number counts its element's sites in the structure's order.", "Spin–orbit coupling is left out, which can move the gradients at and beside Hf. In our tests it moved some heavy elements' by next to nothing, and Bi's in Bi₂Se₃ by over half."], "caution": "Some of these results are doubtful; see the notes after them.", "structure": {"cell": {"a": 3.337, "b": 19.897, "c": 3.098}, "sites": [["Hf", "4c", 0, 0.2003, 0.25], ["Ti", "4c", 0, 0.9346, 0.25], ["B", "4c", 0, 0.3459, 0.25], ["B", "4c", 0, 0.5217, 0.25], ["B", "4c", 0, 0.6096, 0.25]], "relaxed_in": "r²SCAN", "starting_structure": "a calculated one from the Alexandria database"}, "values": {"sites": {"Hf": {"Vzz_1e21_V_per_m2": -12.8, "asymmetry": 0.77, "isotope": "177Hf", "quadrupole_coupling_size_MHz": 1043, "highest_NQR_line_MHz": 209}, "Ti": {"Vzz_1e21_V_per_m2": 2.36, "asymmetry": 0.65, "isotope": "49Ti", "quadrupole_coupling_size_MHz": 14.1, "highest_NQR_line_MHz": 2.88}, "B1": {"Vzz_1e21_V_per_m2": 0.29, "asymmetry": 0.71, "Vzz_axis": "along b", "isotope": "11B", "quadrupole_coupling_size_MHz": 0.284, "highest_NQR_line_MHz": 0.153}, "B2": {"Vzz_1e21_V_per_m2": 0.42, "asymmetry": 0.44, "Vzz_axis": "along a", "isotope": "11B", "quadrupole_coupling_size_MHz": 0.415, "highest_NQR_line_MHz": 0.214}, "B3": {"Vzz_1e21_V_per_m2": 0.35, "asymmetry": 0.94, "Vzz_axis": "along a", "isotope": "11B", "quadrupole_coupling_size_MHz": 0.347, "highest_NQR_line_MHz": 0.197}}}, "ground_state": {"method": "r²SCAN", "program": "dft", "energy_above_hull_meV_per_atom": 59, "magnetic_order": "none"}, "notes_on_the_results": {"notes": ["By Löwdin's projections, B1's p orbital along the axis of Vzz holds 0.90 electrons, and the two across it 0.89 each on average; B2's p orbital along the axis of Vzz holds 0.92 electrons, and the two across it 0.88 each on average; B3's p orbital along the axis of Vzz holds 0.91 electrons, and the two across it 0.87 each on average. These counts move charge from anions to cations, so they compare only between sites with like neighbours, and to about 0.03 electron. In our tests an imbalance of under 0.2 electron followed the gradient poorly.", "At Hf and Ti, a coarser mesh of k-points may change the gradient by up to a quarter, or by 0.04 × 10²¹ V/m² where it is small.", "Where the asymmetry is near 1, Vzz's sign and axis say little.", "The remaining notes are on the crystal's structure and ground state.", "Another structure of this formula, one built by analogy with a form of HfNbB₃, in space group Cmcm too but with its atoms arranged differently, lies 51 meV per atom below the crystal."]}, "run_times": {"this_property": ["r²SCAN single point with electric field gradients, 2 runs (10 atoms): 11 s (1,760 k-points) and 20 s (3,744 k-points) on 16 vCPUs (AMD EPYC).", "r²SCAN single point (10 atoms, 864 k-points): 28 s on 4 vCPUs (AMD EPYC).", "Together these used 10 vCPU-minutes."]}}